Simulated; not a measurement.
{"formula": "PbICl", "space_group": "Pnma", "property": "refractive index and optical absorption", "method": {"name": "r²SCAN with spin–orbit coupling, by independent particles, with the shift that would give HSE06's gap without the coupling, and without excitons, local fields or phonons", "program": "dft", "known_error": "In our tests it missed 15 measured gaps of compounds of Tl, Pb or Bi by 0.4 eV on average, mostly too low, and eight refractive indices were 4% too high."}, "notes": ["Each transition is smeared by 0.1 eV, which limits how well an onset is placed.", "In our tests on five halides of Tl or Pb, HSE06's gap with the coupling was 0.4 to 1.0 eV narrower than the measured one.", "The remaining notes are on the crystal's structure and ground state.", "Without spin–orbit coupling, the gap in r²SCAN+rVV10 of a halide of Tl or Pb is typically about 10% too narrow.", "With spin–orbit coupling a gap in r²SCAN+rVV10 is usually too narrow, so it needn't be nearer the real one than the gap without."], "caution": "The crystal's structure or ground state is in some doubt; see the notes after the results.", "values": {"refractive_index_at_long_wavelengths": 2.65, "electronic_permittivity": 7.04, "refractive_index_at_589_nm": 2.97, "refractive_index_at_589_nm_by_polarisation": {"along a": 2.95, "along b": 3.05, "along c": 2.89}, "birefringence_at_long_wavelengths": 0.124, "birefringence_at_589_nm": 0.159, "abbe_number": 5.2, "onset_of_direct_absorption_at_1_per_μm_eV": 2.77, "onset_above_band_gap_eV": 0.02, "onset_of_direct_absorption_at_10_per_μm_eV": 2.88, "direct_absorption_at_589_nm_per_μm": 0, "efficiency_of_an_ideal_solar_cell_0.5_μm_thick_by_direct_absorption_percent": 7.5}, "structure": {"cell": {"a": 8.177, "b": 4.59, "c": 9.634}, "sites": [["Pb", "4c", 0.2069, 0.25, 0.1237], ["I", "4c", 0.4689, 0.25, 0.8304], ["Cl", "4c", 0.3598, 0.25, 0.4405]], "relaxed_in": "r²SCAN+rVV10", "starting_structure": "a calculated one from the Materials Project"}, "ground_state": {"method": "r²SCAN+rVV10", "program": "dft", "energy_above_hull_meV_per_atom": 0, "magnetic_order": "none"}, "notes_on_the_results": {"notes": ["Every transition is moved up by 0.36 eV, which without the coupling would make the least direct gap 3.59 eV, as in HSE06. The coupling narrows r²SCAN's least direct gap by 0.82 eV, to 2.40 eV, which the shift makes 2.77 eV. It narrows r²SCAN's band gap by 0.79 eV, and the same change turns the 3.54 eV in HSE06 into 2.75 eV.", "Up to 10 eV, the mean ε₂, smoothed, has a peak of 10 at 3.5 eV.", "Sunlight (AM1.5G) offers 3.5 mA/cm² above the band gap of 2.75 eV, of which a film 500 nm thick on a mirror, with no reflection at its front, absorbs 3.3. With only the radiative loss of a perfect absorber with that gap, a film's efficiency would be 7.5%.", "Without the coupling, by the same functional and shift, absorption would reach 1 per μm at 3.59 eV, which is 0.05 eV above its band gap of 3.54 eV; the index at 589 nm would be 2.73; the Abbe number would be 10.6; a film's efficiency would be 0.9%.", "The remaining notes are on the crystal's structure and ground state.", "Learned potentials relaxed some other structures of this formula and put them higher, and DFT didn't calculate them, so one may still be lower."]}, "run_times": {"this_property": ["r²SCAN single point, 2 runs (12 atoms): 11 s (45 k-points) and 16 s (108 k-points) on 4 vCPUs (AMD EPYC).", "r²SCAN single point with band energies, 2 runs (12 atoms, 45 k-points): 7 s (bands at 47 k-points) and 11 s (bands at 68 k-points) on 16 vCPUs (AMD EPYC).", "r²SCAN single point with band energies, 2 runs (12 atoms, 45 k-points): 14 s (bands at 10 k-points) and 18 s (bands at 39 k-points) on 4 vCPUs (AMD EPYC).", "HSE06 single point with band energies (12 atoms, 16 k-points, bands at 10 k-points): 64 s on 16 vCPUs (Intel Xeon).", "r²SCAN+SOC single point with band energies (12 atoms, 45 k-points, with a search for the band edges over many further k-points): 17 s on 16 vCPUs (AMD EPYC).", "r²SCAN+SOC single point with independent-particle optics (12 atoms, 72 k-points, 1,944-point k-mesh for the optics, 128 empty bands): 43 min on 32 vCPUs (AMD EPYC).", "r²SCAN single point with independent-particle optics (12 atoms, 72 k-points, 1,944-point k-mesh for the optics, 64 empty bands): 3.4 min on 16 vCPUs (AMD EPYC).", "r²SCAN single point with independent-particle optics (12 atoms, 54 k-points, 64 empty bands): 6.5 min on 4 vCPUs (AMD EPYC).", "Together these used 25 vCPU-hours."]}}